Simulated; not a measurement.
{"formula": "Ag2Ti4O9", "space_group": "C2/m", "property": "vacancy", "of": {"defect": "Ti vacancy", "charge": 0}, "method": {"name": "r²SCAN supercell, relaxed in a fixed cell", "program": "dft", "known_error": "In 25 pure metals the vacancy's energy was 0.3 eV from the measured one on average and up to 1.1 eV off, and five vacancies other than O's in compounds with a gap were 0.2 to 1.1 eV too low; no alloy or metallic compound was checked, and of magnetic compounds only two oxides, whose O vacancies were 0.3 and 0.9 eV too high."}, "notes": ["Only the neutral defect was calculated, though in a crystal with a gap a charged one may cost less.", "An element's sites are numbered in the order in which the structure lists them.", "The remaining notes are on the crystal's structure and ground state.", "r²SCAN puts Cu's and Ag's filled d levels too high, so such a compound's gap is typically 0.8 to 1.5 eV too narrow, and can close."], "caution": "Some of these results are doubtful; see the notes after them.", "values": {"formation_energy_with_its_atom_put_in_its_element_eV": null, "element_as": null, "change_of_net_moment_muB": null}, "structure": {"cell": {"a": 17.558, "b": 3.721, "c": 12.132, "beta": 110.05}, "sites": [["Ag", "4i", 0.0187, 0, 0.38], ["Ag", "4i", 0.0599, 0, 0.1582], ["Ti", "4i", 0.2564, 0, 0.8363], ["Ti", "4i", 0.3017, 0, 0.6085], ["Ti", "4i", 0.3454, 0, 0.3818], ["Ti", "4i", 0.3854, 0, 0.1441], ["O", "4i", 0.144, 0, 0.8439], ["O", "4i", 0.1873, 0, 0.6333], ["O", "4i", 0.229, 0, 0.421], ["O", "4i", 0.2708, 0, 0.2058], ["O", "4i", 0.3189, 0, 0.9815], ["O", "4i", 0.3437, 0, 0.7662], ["O", "4i", 0.3881, 0, 0.5505], ["O", "4i", 0.4306, 0, 0.3348], ["O", "4i", 0.4813, 0, 0.136]], "relaxed_in": "r²SCAN", "starting_structure": "a calculated one from the Materials Cloud three-dimensional crystals database, as copied in the data set Massive Atomic Diversity"}, "ground_state": {"method": "r²SCAN", "program": "dft", "energy_above_hull_meV_per_atom": 20, "magnetic_order": "none"}, "notes_on_the_results": {"notes": ["Those differ slightly, which adds to the error of any difference between the runs, and can by itself fail a check.", "Its energy isn't settled. The electrons or holes that it frees crowd the bands of so small a supercell, which can make its energy far too high. In a supercell of 90 atoms that repeats every 10.4 Å, the calculation gave 10.89 eV for the vacancy on Ti2, against ω-Ti (space group P6/mmm, lower in r²SCAN than its usual form). That is after 1.23 eV was taken off, by an estimate, for electrons or holes that crowd the bands. A lone vacancy's energy in this crystal may be very different, so nothing here counts as a value. A learned potential (PET-OMat) gave DFT its first guess. 20 further starting structures for DFT, on two of the sites, had a new bond or two between the vacancy's anions, or one anion moved into the empty site. Those gave no clearly lower form."]}, "run_times": {"this_property": ["The learned potential PET-OMat, relaxations of a supercell with a vacancy (89 atoms, 4 defect positions): 3.8 min on 16 vCPUs (AMD EPYC).", "r²SCAN relaxation in a fixed cell, 46 runs (9 k-points): from 51 s (89 atoms, 8 steps) to 8.2 min (89 atoms, spin-polarised, 16 steps) on 16 vCPUs, summing to 2.4 h.", "r²SCAN single point, 63 runs: from 13 s (30 atoms, 54 k-points) to 3.3 min (89 atoms, 9 k-points, spin-polarised) on 16 vCPUs, summing to 98 min.", "r²SCAN single point (30 atoms, 27 k-points): 45 s on 4 vCPUs (Intel Xeon).", "r²SCAN single point, 3 runs (89 atoms, 9 k-points, spin-polarised): 1.9 to 5.1 min each on 16 vCPUs, summing to 11 min.", "Together these used 69 vCPU-hours.", "Its runs, timed or not, include those on the perfect crystal, but not any shared ones behind its element's energy."]}}